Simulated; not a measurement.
{"subject": "Diffusion of one Zn adatom on diamond(111), with one H on each top C atom", "series": ["Adatoms on diamond(111), with one H on each top C atom, in which the adatom changes"], "substrate": "The cell has C₉₆H₃₂ and one adatom, in 10.06 × 10.06 Å at 120°, and is 22.3 Å high. The slab was cut from the bulk crystal, with 3 bilayers and an H-capped back. The lowest bilayer and its H are held. Its lattice constants are r²SCAN+rVV10's. The clean slab was relaxed in each semilocal method, also from one random shake, which found nothing lower by over 0.02 eV.", "method": {"r²SCAN+rVV10": "Plane-wave PAW in the DFT code, with a cutoff of 510 eV (the middle of a smooth one), 2 × 2 k-points centred on Γ, Gaussian smearing of 0.01 eV extrapolated to zero, and a dipole correction. Spin is collinear, with a free moment. Each site and saddle is converged to 0.03 eV/Å on DFT's own forces, and each saddle's DFT curvature along its path is negative or nearly zero, unless a doubt says otherwise. Forces had an SCF tolerance of 1e-6 eV an atom, which is looser than the default. Each energy had the default, and the program's search for lower electronic states.", "rev-vdW-DF2": "Converged in the same way in the same cell, with a cutoff of 510 eV. r²SCAN+rVV10's points didn't give its barriers, so it had a search of its own, from those paths.", "PBEsol": "Converged in the same way in the same cell, with a cutoff of 510 eV. Its points began at r²SCAN+rVV10's, and it had no search of its own for other sites or paths.", "HSE06+D3(BJ)": "Single points on r²SCAN+rVV10's structures, at 510 eV, with the search for lower electronic states. D3 has its published weights, under which its coefficients can jump along a path, so the barriers are HSE06's without it. Only each route's highest saddle was repeated.", "search": "The learned potential PET-MAD-S v1.6.0, corrected to this case's 29 r²SCAN+rVV10 points, proposed the structures. From 6 unlike places it found 3 sites and traced 2 paths between sites. Exchange with the surface's atoms isn't covered. Every energy here is DFT's, but which sites a saddle joins, and the stability of each point in other directions, rest on that corrected potential. Two uncorrected potentials also relaxed starts on and between the surface's caps. DFT tried 3 proposals of theirs, which gave no site under the lowest until then. Routes that stop at a minimum beneath the surface weren't sought.", "left_out": "The energies have no zero-point or thermal part, and no spin–orbit coupling. The cell is neutral, and the surface has no defects but those named."}, "known_errors": ["Against 87 measured barriers on flat faces, mostly of metals, r²SCAN+rVV10's median error is 26% (0.08 eV), more often too high than too low, which misses our mark of 20%. Between cases that share an adatom or a substrate and differ by over 0.1 eV, it has the right order in 169 of 186 pairs, with a mean error of 47% of the mean difference. The measurements have errors too, and those of different laboratories sometimes differ severalfold. Only 9 of them aren't on metals (Ge(001), Si(001), TiO2(110), graphene), and there the median error is 31% (0.09 eV), or 26% in PBEsol.", "Against 26 measured adsorption energies of metal atoms, nearly all on metals, r²SCAN+rVV10's median error is 26% (0.53 eV; always guessing the measured median gives 15%), and it binds too strongly in 21. That misses our mark of 10%.", "A harder search from other starts, begun on another potential, was made for 19 random cases of this sort (4 slower ones, on the less symmetric faces above all, had not ended, and may do worse). It changed 1 of 18 barriers by over 0.03 eV (+0.12 eV), and 3 more had a value in only one of the searches. Rearranged structures are only met by chance, and it met one over 0.1 eV below the usual search's lowest in 4 of those cases. In one its lowest site was 0.1 eV (3%) lower.", "Thicker or wider slabs of this sort weren't tried with an adatom."], "meanings": "An adsorption energy is from the clean slab and the free atom, and is negative where the atom binds. A barrier for hopping is the highest saddle on the lowest route that was found from the adatom's lowest site to a copy of it, less that site's energy. A structure counts as rearranged, and not as a site, if an atom of the slab has left its place, or if the adatom lies over 2 Å below where it would touch the slab from above (by covalent radii). Hydrogen isn't counted in that height, and at a site the hydrogens may have turned, and one may have left its atom, by up to 4.2 Å.", "doubts": ["Some of these results are doubtful; see the notes after them."], "energies_eV": {"barrier for hopping, in the easiest direction": {"r²SCAN+rVV10": 0.002, "rev-vdW-DF2": 0.001, "PBEsol": 0.002, "HSE06": 0.002}, "adsorption energy": {"r²SCAN+rVV10": -0.141, "rev-vdW-DF2": -0.116, "PBEsol": -0.062, "HSE06+D3(BJ)": -0.229}, "adsorption energy in a structure with a surface bond to H opened": {"r²SCAN+rVV10": 0.296, "rev-vdW-DF2": 0.685, "PBEsol": 0.44}}, "agreement_between_methods": ["The barrier for hopping spans 0.001 eV among these 4 methods.", "The adsorption energy spans 0.167 eV among these 4 methods, or 122% of their mean size.", "The adsorption energy in a structure with a surface bond to H opened spans 0.389 eV among these 3 methods, or 82% of their mean size.", "They agree on the sign of each energy that more than one of them gives."], "rates_per_second": {"about": "At 25, 100, 250 and 400 °C, for crossing one copy of that saddle from the site that its barrier counts from, by transition-state theory with no tunnelling or recrossing. The prefactors haven't been checked against measurements, and an error of 0.1 eV in a barrier changes a rate 49-fold at 25 °C and 5.6-fold at 400 °C.", "hopping, in the easiest direction": {"prefactor": "6.2e12, 7.8e12, 1.1e13, 1.4e13 (assumed to be kT/h, so these rates may be tenfold off or more)", "note": "The barrier is under 3 kT from 25 °C in r²SCAN+rVV10, rev-vdW-DF2, PBEsol and HSE06. The motion is then no longer by separate hops, and the rate is only a scale.", "r²SCAN+rVV10": "5.7e12, 7.3e12, 1.0e13, 1.4e13", "rev-vdW-DF2": "6.0e12, 7.5e12, 1.1e13, 1.4e13", "PBEsol": "5.7e12, 7.3e12, 1.0e13, 1.4e13", "HSE06": "5.7e12, 7.3e12, 1.0e13, 1.4e13", "fastest_over_slowest": "1, 1, 1, 1"}}, "routes_in_r²SCAN+rVV10": {"barrier for hopping, in the easiest direction": "Routes of this height span the whole plane. On the corrected potential one of them has 4 moves, of 0.5, 1.0, 0.9 and 0.5 Å, and advances by (2.5, 0.0) Å."}, "sites_and_saddles_in_r²SCAN+rVV10": {"lowest site": {"nearest_neighbours_A": "1 H at 2.97, 1 H at 2.98, 1 H at 3.00, 1 H at 3.87, 1 H at 3.91, 1 H at 3.92, 2 C at 3.98, 1 C at 4.00", "height_over_the_clean_slab's_outermost_atom_A": 2.6, "most_displaced_atom_of_the_slab": "C, by 0.00 Å", "adatom's_Bader_charge_e": 0.01, "adatom's_Hirshfeld_moment_muB": 0.0, "highest_filled_and_lowest_empty_level_at_the_sampled_k_points_from_the_vacuum_eV": {"r²SCAN+rVV10": [-3.94, -1.24], "HSE06+D3(BJ)": [-4.35, -1.14]}, "atoms_around_the_adatom_A": "Zn 0.00 0.00 0.00; H -0.03 1.43 -2.60; H 1.23 -0.75 -2.60; H -1.28 -0.75 -2.60; H 2.49 1.43 -2.60; H -2.54 1.43 -2.60; H -0.03 -2.92 -2.60; C -0.03 1.43 -3.71; C 1.23 -0.75 -3.71; C -1.28 -0.75 -3.71; C -0.03 -0.02 -4.20"}, "saddle of the hop": {"energy_over_the_lowest_site_eV": 0.002, "nearest_neighbours_A": "1 H at 2.91, 1 H at 2.94, 1 H at 3.15, 1 H at 3.67, 1 C at 3.93, 1 C at 3.95", "height_over_the_clean_slab's_outermost_atom_A": 2.6, "most_displaced_atom_of_the_slab": "C, by 0.00 Å", "adatom's_Bader_charge_e": 0.01, "adatom's_Hirshfeld_moment_muB": 0.0, "highest_filled_and_lowest_empty_level_at_the_sampled_k_points_from_the_vacuum_eV": {"r²SCAN+rVV10": [-3.94, -1.24], "HSE06+D3(BJ)": [-4.35, -1.14]}, "adatom's_rough_share_of_the_motion_along_the_path": 1.0, "atoms_around_the_adatom_A": "Zn 0.00 0.00 0.00; H 0.26 -1.27 -2.61; H -1.00 0.91 -2.61; H 1.52 0.91 -2.60; H -2.25 -1.27 -2.60; C 0.26 -1.27 -3.71; C -1.00 0.91 -3.71; H 2.77 -1.27 -2.60; H 0.26 3.09 -2.60; C 1.52 0.91 -3.71"}, "structure with a surface bond to H opened": {"found": "Apart from the search, by a relaxation that began with the atom inside such a bond. Here one C–H bond has gone from 1.10 to 3.50 Å, with that H 1.52 Å from the adatom. Any other method relaxed this structure.", "nearest_neighbours_A": "1 H at 1.52, 1 C at 1.97", "height_over_the_clean_slab's_outermost_atom_A": 0.9, "most_displaced_atom_of_the_slab": "H, by 2.43 Å, with its neighbours 1 Zn at 1.52 Å", "adatom's_Hirshfeld_moment_muB": 0.0, "atoms_around_the_adatom_A": "Zn 0.00 0.00 0.00; H 0.00 0.00 1.52; C 0.00 0.00 -1.97; H 1.26 2.19 -0.90; H 2.52 0.00 -0.90; H -1.26 2.19 -0.90; H 1.26 -2.19 -0.90; H -2.53 0.00 -0.90; H -1.26 -2.19 -0.90; C 1.25 0.72 -2.49; C -1.25 0.72 -2.49; C 0.00 -1.45 -2.49; C 1.26 2.18 -2.01; C 2.52 0.00 -2.01; C -1.26 2.18 -2.01; C 1.26 -2.18 -2.01; C -2.52 0.00 -2.01; C -1.26 -2.18 -2.01; C 0.00 2.90 -2.49; C 2.51 -1.45 -2.49; C -2.52 -1.45 -2.49"}}, "in_the_other_searches": {"rev-vdW-DF2": {"lowest site": {"nearest_neighbours_A": "1 H at 3.07, 1 H at 3.08, 1 H at 3.10, 1 H at 3.95, 1 H at 3.98, 1 H at 4.00", "size_of_the_adatom's_moment_muB": 0.0}, "saddle of the easiest hop": {"nearest_neighbours_A": "1 H at 3.04, 1 H at 3.12, 1 H at 3.36, 1 H at 3.74", "size_of_the_adatom's_moment_muB": 0.0}}}, "clean_surface": {"band_edges_on_a_Γ_centred_3x3_mesh_from_the_vacuum_eV": {"r²SCAN+rVV10": [-3.81, -0.71], "HSE06+D3(BJ)": [-4.24, -0.72]}, "the_same_at_the_k_points_of_the_adatom's_runs,_which_can_miss_the_edges": {"r²SCAN+rVV10": [-3.81, -0.7], "HSE06+D3(BJ)": [-4.24, -0.72]}}, "free_atom": {"moment_muB": {"r²SCAN+rVV10": 0.0, "rev-vdW-DF2": 0.0, "PBEsol": 0.0, "HSE06+D3(BJ)": 0.0}}, "notes_on_the_results": {"doubts": ["The search's lowest site opens no bond of the surface's caps. A separate start, with the atom inside one of the surface's bonds to H, ended with one C–H bond open, 0.44 eV higher in r²SCAN+rVV10. That is only a local minimum, and other such structures, which can be far lower, weren't sought.", "A barrier this small isn't resolved, and says only that the surface is flat to within about 0.01 eV."]}, "run_times": ["r²SCAN+rVV10 relaxation of a clean slab (128 atoms): 45 s on 16 vCPUs (AMD EPYC).", "search for sites and paths on the learned potential PET-MAD-S v1.6.0 (129 atoms): 121 s on 16 vCPUs (AMD EPYC).", "r²SCAN+rVV10 single points that steer the search in the DFT code, 10 runs (129 atoms): 9 to 18 s each on one H100.", "search for sites and paths on the learned potential PET-MAD-S v1.6.0, corrected to the DFT points so far, 9 runs (129 atoms): 94 to 167 s each on 16 vCPUs (AMD EPYC).", "r²SCAN+rVV10 points that settle a minimum, and its search for lower states, in the DFT code, 7 runs (129 atoms): 27 to 52 s each on one H100.", "r²SCAN+rVV10 points that settle a saddle, and its search for lower states, in the DFT code, 3 runs (129 atoms): 31 to 50 s each on one H100.", "search for sites between the caps, on the learned potential PET-MAD-S v1.6.0 (129 atoms): 53 s on 16 vCPUs (AMD EPYC).", "search for sites between the caps, on the learned potential PET-OMat-S v1.0.0 (129 atoms): 108 s on 16 vCPUs (AMD EPYC).", "r²SCAN+rVV10 single point of a clean slab, with the search for lower states, in the DFT code (128 atoms): 45 s on 16 vCPUs (AMD EPYC).", "r²SCAN+rVV10 states of a free atom in the DFT code (1 atoms): 29 s on 8 vCPUs (AMD EPYC).", "r²SCAN+rVV10 single point of a clean slab, for its band edges, in the DFT code (128 atoms): 9 s on one H200.", "rev-vdW-DF2 relaxation of a clean slab, 2 runs (128 atoms): 20 to 63 s each on 16 vCPUs (AMD EPYC).", "rev-vdW-DF2 points that settle a minimum, and its search for lower states, in the DFT code, 5 runs (129 atoms): 24 to 57 s each on one H100.", "PBEsol relaxation of a clean slab, 2 runs (128 atoms): 10 to 36 s each on 16 vCPUs (AMD EPYC).", "PBEsol points that settle a minimum, and its search for lower states, in the DFT code, 4 runs (129 atoms): 19 to 37 s each on one H100.", "r²SCAN+rVV10 single points for the adatom's vibrations in the DFT code, 2 runs (129 atoms): 14 to 16 s each on one H100.", "rev-vdW-DF2 single point of a clean slab, with the search for lower states, in the DFT code (128 atoms): 54 s on 16 vCPUs (AMD EPYC).", "rev-vdW-DF2 states of a free atom in the DFT code (1 atoms): 20 s on 8 vCPUs (AMD EPYC).", "rev-vdW-DF2 points that settle a saddle, and its search for lower states, in the DFT code, 3 runs (129 atoms): 33 to 58 s each on one H100.", "rev-vdW-DF2 single points that steer the search in the DFT code (129 atoms): 8 s on one H100.", "PBEsol single point of a clean slab, with the search for lower states, in the DFT code (128 atoms): 37 s on 16 vCPUs (AMD EPYC).", "PBEsol states of a free atom in the DFT code (1 atoms): 13 s on 8 vCPUs (AMD EPYC).", "PBEsol points that settle a saddle, and its search for lower states, in the DFT code, 2 runs (129 atoms): 27 s each on one H100.", "HSE06+D3(BJ) single point of a clean slab, with the search for lower states, in the DFT code (128 atoms): 29 s on one H200.", "HSE06+D3(BJ) states of a free atom in the DFT code (1 atoms): 50 s on 8 vCPUs (AMD EPYC).", "HSE06+D3(BJ) single point of a clean slab, for its band edges, in the DFT code (128 atoms): 12 s on one H200.", "HSE06+D3(BJ) single points, with the search for lower states, in the DFT code (129 atoms): 43 s on one H100."]}